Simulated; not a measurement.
{"formula": "C12H8Br2N4Ni", "space_group": "P-1", "property": "electric field gradients and quadrupole couplings", "method": {"name": "r²SCAN+rVV10", "program": "our DFT code", "known_error": "In our tests on 74 crystals, none a known magnet or with a U, 83 quadrupole couplings lay typically 10% from the measured ones, but small ones can be far off, and in four salts with nearly degenerate d orbitals Fe's Mössbauer splittings were mostly 1.6 to 3 times too large."}, "notes": ["The gradients are for atoms at rest. Vzz is the tensor's principal value of largest size. A coupling is the size of eQVzz/h, for the isotope's tabulated quadrupole moment Q (Stone, IAEA, INDC(NDS)-0833, 2021). A site's number counts its element's sites in the structure's order.", "The gradients are those of the magnetic state, whose order, uneven filling of the orbitals or slight distortion can give a site a gradient or an asymmetry that the structure's symmetry forbids. Where it makes a site's atoms differ, the largest is given. An NQR line leaves out the hyperfine field of that order, which would split it.", "Our tests had no ²H, and no ¹⁴N in a molecule. Where water or a CH₃, NH₃ or NH₄ group turns, a measured coupling is an average, and can be far smaller.", "The remaining notes are on the crystal's structure and ground state.", "Without a U, the gap in r²SCAN+rVV10 of a compound with moments on an open d shell can be several times too narrow.", "r²SCAN+rVV10 can choose the wrong magnetic order, or give one to a crystal that really has none."], "caution": "Some of these results are doubtful; see the notes after them.", "values": {"sites": {"Ni1": {"Vzz_1e21_V_per_m2": -5.51, "asymmetry": 0.03, "isotope": "61Ni", "quadrupole_coupling_size_MHz": 21.6, "highest_NQR_line_MHz": 10.8}, "Ni2": {"Vzz_1e21_V_per_m2": -6.33, "asymmetry": 0.05, "isotope": "61Ni", "quadrupole_coupling_size_MHz": 24.8, "highest_NQR_line_MHz": 12.4}, "C1": {"Vzz_1e21_V_per_m2": 3.64, "asymmetry": 0.84}, "C2": {"Vzz_1e21_V_per_m2": 3.01, "asymmetry": 0.01}, "C3": {"Vzz_1e21_V_per_m2": 4.24, "asymmetry": 0.28}, "C4": {"Vzz_1e21_V_per_m2": 3.15, "asymmetry": 0.71}, "C5": {"Vzz_1e21_V_per_m2": 3.17, "asymmetry": 0.69}, "C6": {"Vzz_1e21_V_per_m2": -1.94, "asymmetry": 0.13}, "C7": {"Vzz_1e21_V_per_m2": 3.6, "asymmetry": 0.82}, "C8": {"Vzz_1e21_V_per_m2": -3.45, "asymmetry": 0.05}, "C9": {"Vzz_1e21_V_per_m2": -1.96, "asymmetry": 0.2}, "C10": {"Vzz_1e21_V_per_m2": 2.87, "asymmetry": 0.04}, "C11": {"Vzz_1e21_V_per_m2": 4.32, "asymmetry": 0.29}, "C12": {"Vzz_1e21_V_per_m2": -3.55, "asymmetry": 0.03}, "N1": {"Vzz_1e21_V_per_m2": -6.54, "asymmetry": 0.19, "isotope": "14N", "quadrupole_coupling_size_MHz": 3.23, "highest_NQR_line_MHz": 2.58}, "N2": {"Vzz_1e21_V_per_m2": -6.47, "asymmetry": 0.2, "isotope": "14N", "quadrupole_coupling_size_MHz": 3.2, "highest_NQR_line_MHz": 2.55}, "N3": {"Vzz_1e21_V_per_m2": -8.29, "asymmetry": 0.1, "isotope": "14N", "quadrupole_coupling_size_MHz": 4.1, "highest_NQR_line_MHz": 3.18}, "N4": {"Vzz_1e21_V_per_m2": -8.29, "asymmetry": 0.12, "isotope": "14N", "quadrupole_coupling_size_MHz": 4.1, "highest_NQR_line_MHz": 3.2}, "H1": {"Vzz_1e21_V_per_m2": 2.98, "asymmetry": 0.06, "isotope": "2H", "quadrupole_coupling_size_MHz": 0.206, "highest_NQR_line_MHz": 0.157}, "H2": {"Vzz_1e21_V_per_m2": 2.72, "asymmetry": 0.08, "isotope": "2H", "quadrupole_coupling_size_MHz": 0.188, "highest_NQR_line_MHz": 0.145}, "H3": {"Vzz_1e21_V_per_m2": 2.89, "asymmetry": 0.09, "isotope": "2H", "quadrupole_coupling_size_MHz": 0.2, "highest_NQR_line_MHz": 0.154}, "H4": {"Vzz_1e21_V_per_m2": 2.78, "asymmetry": 0.09, "isotope": "2H", "quadrupole_coupling_size_MHz": 0.192, "highest_NQR_line_MHz": 0.148}, "H5": {"Vzz_1e21_V_per_m2": 2.8, "asymmetry": 0.06, "isotope": "2H", "quadrupole_coupling_size_MHz": 0.193, "highest_NQR_line_MHz": 0.148}, "H6": {"Vzz_1e21_V_per_m2": 2.78, "asymmetry": 0.08, "isotope": "2H", "quadrupole_coupling_size_MHz": 0.192, "highest_NQR_line_MHz": 0.148}, "H7": {"Vzz_1e21_V_per_m2": 2.89, "asymmetry": 0.04, "isotope": "2H", "quadrupole_coupling_size_MHz": 0.2, "highest_NQR_line_MHz": 0.152}, "H8": {"Vzz_1e21_V_per_m2": 2.74, "asymmetry": 0.05, "isotope": "2H", "quadrupole_coupling_size_MHz": 0.19, "highest_NQR_line_MHz": 0.144}, "Br1": {"Vzz_1e21_V_per_m2": -18.2, "asymmetry": 0.21, "Vzz_axis": "at 89° to its shortest bond (to Ni)", "isotope": "79Br", "quadrupole_coupling_size_MHz": 136, "highest_NQR_line_MHz": 68.3}, "Br2": {"Vzz_1e21_V_per_m2": -18.9, "asymmetry": 0.24, "Vzz_axis": "at 89° to its shortest bond (to Ni)", "isotope": "79Br", "quadrupole_coupling_size_MHz": 141, "highest_NQR_line_MHz": 71.2}}}, "structure": {"cell": {"a": 3.678, "b": 13.382, "c": 13.474, "alpha": 86.18, "beta": 84.38, "gamma": 82.86}, "sites": [["Ni", "1a", 0, 0, 0], ["Ni", "1g", 0, 0.5, 0.5], ["C", "2i", -0.001, 0.3458, 0.6713], ["C", "2i", 0.044, 0.6921, 0.2305], ["C", "2i", 0.1208, 0.627, 0.1538], ["C", "2i", 0.1003, 0.4909, 0.2802], ["C", "2i", 0.0922, -0.0001, 0.7793], ["C", "2i", 0.1482, 0.5236, 0.1797], ["C", "2i", 0.1462, 0.838, 0.8484], ["C", "2i", 0.1829, 0.0406, 0.6025], ["C", "2i", 0.1727, 0.9663, 0.683], ["C", "2i", 0.2267, 0.7986, 0.7549], ["C", "2i", 0.2434, 0.8627, 0.6699], ["C", "2i", 0.2284, 0.4494, 0.1075], ["N", "2i", 0.0306, 0.5548, 0.3532], ["N", "2i", 0.0816, 0.9376, 0.8606], ["N", "2i", 0.1892, 0.1047, 0.5405], ["N", "2i", 0.2957, 0.386, 0.052], ["H", "2i", -0.0187, 0.2275, 0.7862], ["H", "2i", 0.0574, 0.2964, 0.6099], ["H", "2i", 0.0358, 0.0793, 0.7916], ["H", "2i", 0.1209, 0.4114, 0.3026], ["H", "2i", 0.1595, 0.6544, 0.0766], ["H", "2i", 0.1337, 0.7894, 0.9158], ["H", "2i", 0.2785, 0.7177, 0.7489], ["H", "2i", 0.3083, 0.8343, 0.5961], ["Br", "2i", 0.4275, 0.6264, 0.5392], ["Br", "2i", 0.4649, 0.1244, 0.9424]], "relaxed_in": "r²SCAN+rVV10", "starting_structure": "a measured one from the Crystallography Open Database"}, "ground_state": {"method": "r²SCAN+rVV10", "program": "our DFT code", "energy_above_hull_meV_per_atom": 276, "magnetic_order": "ferrimagnetic", "kind_of_order_is_decided_in_this_method": false}, "notes_on_the_results": {"notes": ["By Löwdin's projections, Br1's p orbital along the axis of Vzz holds 1.94 electrons, and the two across it 1.81 each on average; Br2's p orbital along the axis of Vzz holds 1.95 electrons, and the two across it 1.81 each on average. These counts move charge from anions to cations, so they compare only between sites with like neighbours, and to about 0.03 electron. In our tests an imbalance of under 0.2 electron followed the gradient poorly.", "The gradient at Ni1 and Ni2 is less sure than the known error says. In our repeats of gradients over 0.3 × 10²¹ V/m² that passed our other checks, our DFT code's and VASP's sizes differed by over a quarter at 17 of 48 sites of Ni and 12 of 44 of Ir, against 4% of all others.", "Where the asymmetry is near 1, Vzz's sign and axis say little.", "The remaining notes are on the crystal's structure and ground state.", "The magnetic order is undecided, since the lowest states are too close to rank with confidence. Its opposed Ni moments are equal, as in an antiferromagnet, and it counts as ferrimagnetic only because no symmetry relates their sites."]}, "run_times": {"this_property": ["Our DFT code, r²SCAN+rVV10 single point with electric field gradients (54 atoms, 64 k-points, spin-polarised): 1.9 min on 16 vCPUs (AMD EPYC).", "Our DFT code, r²SCAN+rVV10 single point (54 atoms, 64 k-points, spin-polarised): 2.2 min on 16 vCPUs (AMD EPYC).", "Together these used 66 vCPU-minutes."]}}